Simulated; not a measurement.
{"series": "surface segregation, as the crystal changes (dopant: S; its sublattice: anion sites; face: (110); cover: none)", "what_changes": "the crystal", "about": "These values are gathered from the members' own records, and the series may have further members that aren't given here. A pair of members is compared in the methods that have both. The methods disagree on it if two put it in opposite orders, each by more than any stated margin, and it's otherwise too close to tell if one is within that margin. Signs are counted likewise. A percentage is null where the mean size is within the margin. Agreement between methods doesn't show that they're right.", "quantities": [{"quantity": "the segregation energy from a deep layer to the lowest site in the outermost layer of the atoms that it replaces, with any cover left in place, in eV", "methods_and_checks": ["Plane-wave PAW DFT on slabs in the DFT code, with no zero-point terms. The structures were relaxed with r²SCAN+rVV10, and any other method is a single point on those. This sort of step missed our check against measurements. Against 6 measured segregation enthalpies on Si(001) and Ge(001), r²SCAN+rVV10 was off by 0.29 eV on average (53% of their mean size), and too low in 4. On the same structures the error was 0.30 eV (53%) in HSE06-D3(BJ), 0.26 eV (47%) in rev-vdW-DF2, 0.28 eV (51%) in RPBE. Of 9 differences over 0.3 eV between those cases, r²SCAN+rVV10 had the right sign in 8, and was off by 0.39 eV (72%) on average. The references are all one laboratory's, from growth that may not have reached equilibrium, and no compound was checked. RPBE has no dispersion term, so can put a state that dispersion binds, as it does a large adsorbed molecule, far too high. The methods' agreement is therefore also counted without it. "], "members": [{"member": "AlAs", "note": "Its own record lists a doubt. On a finer k-mesh, r²SCAN+rVV10 gives -0.78 eV. The program warned of one of its states in HSE06-D3(BJ).", "r²SCAN+rVV10": -0.83, "HSE06-D3(BJ)": -0.91, "rev-vdW-DF2": -0.65, "RPBE": -0.67}, {"member": "GaAs", "note": "Its own record lists a doubt. On a finer k-mesh, r²SCAN+rVV10 gives -0.83 eV. The program warned of one of its states in HSE06-D3(BJ).", "r²SCAN+rVV10": -0.94, "HSE06-D3(BJ)": -1.03, "rev-vdW-DF2": -0.75, "RPBE": -0.78}, {"member": "GaP", "note": "Its own record lists a doubt. On a finer k-mesh, r²SCAN+rVV10 gives -0.94 eV. The program warned of one of its states in HSE06-D3(BJ).", "r²SCAN+rVV10": -1.0, "HSE06-D3(BJ)": -1.07, "rev-vdW-DF2": -0.87, "RPBE": -0.91}, {"member": "GaSb", "note": "Its own record lists a doubt. On a finer k-mesh, r²SCAN+rVV10 gives -0.79 eV.", "r²SCAN+rVV10": -0.89, "HSE06-D3(BJ)": -1.09, "rev-vdW-DF2": -0.59, "RPBE": -0.63}, {"member": "InAs", "note": "Its own record lists a doubt. On a finer k-mesh, r²SCAN+rVV10 gives -0.48 eV. The program warned of one of its states in HSE06-D3(BJ).", "r²SCAN+rVV10": -0.62, "HSE06-D3(BJ)": -0.75, "rev-vdW-DF2": -0.32, "RPBE": -0.32}, {"member": "InP", "note": "Its own record lists a doubt. On a finer k-mesh, r²SCAN+rVV10 gives -0.82 eV. The program warned of one of its states in HSE06-D3(BJ).", "r²SCAN+rVV10": -1.0, "HSE06-D3(BJ)": -1.11, "rev-vdW-DF2": -0.74, "RPBE": -0.78}, {"member": "InSb", "note": "On a finer k-mesh, r²SCAN+rVV10 gives -0.5 eV. The program warned of one of its states in HSE06-D3(BJ).", "r²SCAN+rVV10": -0.61, "HSE06-D3(BJ)": -0.78, "rev-vdW-DF2": -0.38, "RPBE": -0.41}], "agreement": {"margin": 0.03, "all methods but RPBE": {"on_each_member's_sign": {"agree": 7, "disagree": 0}, "on_each_pair's_order": {"agree": 14, "disagree": 3, "too_close_to_tell": 4}}, "all methods": {"on_each_member's_sign": {"agree": 7, "disagree": 0}, "on_each_pair's_order": {"agree": 14, "disagree": 3, "too_close_to_tell": 4}}, "HSE06-D3(BJ) against r²SCAN+rVV10": {"on_each_member's_sign": {"agree": 7, "disagree": 0}, "on_each_pair's_order": {"agree": 16, "disagree": 1, "too_close_to_tell": 4}, "mean_difference": -0.121, "mean_absolute_difference_as_percent_of_the_mean_size": 14.4, "mean_absolute_difference_in_changes_between_members_as_percent_of_their_mean_size": 29.9}, "rev-vdW-DF2 against r²SCAN+rVV10": {"on_each_member's_sign": {"agree": 7, "disagree": 0}, "on_each_pair's_order": {"agree": 17, "disagree": 1, "too_close_to_tell": 3}, "mean_difference": 0.227, "mean_absolute_difference_as_percent_of_the_mean_size": 27.0, "mean_absolute_difference_in_changes_between_members_as_percent_of_their_mean_size": 40.2}, "RPBE against r²SCAN+rVV10": {"on_each_member's_sign": {"agree": 7, "disagree": 0}, "on_each_pair's_order": {"agree": 17, "disagree": 1, "too_close_to_tell": 3}, "mean_difference": 0.199, "mean_absolute_difference_as_percent_of_the_mean_size": 23.6, "mean_absolute_difference_in_changes_between_members_as_percent_of_their_mean_size": 43.6}}}, {"quantity": "the segregation energy from a deep layer to the lowest site in the second outermost layer of the atoms that it replaces, with any cover left in place, in eV", "methods_and_checks": ["Plane-wave PAW DFT on slabs in the DFT code, with no zero-point terms. The structures were relaxed with r²SCAN+rVV10, and any other method is a single point on those. This sort of step missed our check against measurements. Against 6 measured segregation enthalpies on Si(001) and Ge(001), r²SCAN+rVV10 was off by 0.29 eV on average (53% of their mean size), and too low in 4. On the same structures the error was 0.30 eV (53%) in HSE06-D3(BJ), 0.26 eV (47%) in rev-vdW-DF2, 0.28 eV (51%) in RPBE. Of 9 differences over 0.3 eV between those cases, r²SCAN+rVV10 had the right sign in 8, and was off by 0.39 eV (72%) on average. The references are all one laboratory's, from growth that may not have reached equilibrium, and no compound was checked. RPBE has no dispersion term, so can put a state that dispersion binds, as it does a large adsorbed molecule, far too high. The methods' agreement is therefore also counted without it. "], "members": [{"member": "AlAs", "note": "Its own record lists a doubt. On a finer k-mesh, r²SCAN+rVV10 gives -0.16 eV. The program warned of one of its states in HSE06-D3(BJ).", "r²SCAN+rVV10": -0.2, "HSE06-D3(BJ)": -0.13, "rev-vdW-DF2": -0.12, "RPBE": -0.08}, {"member": "GaAs", "note": "Its own record lists a doubt. On a finer k-mesh, r²SCAN+rVV10 gives -0.35 eV. The program warned of one of its states in HSE06-D3(BJ).", "r²SCAN+rVV10": -0.46, "HSE06-D3(BJ)": -0.48, "rev-vdW-DF2": -0.39, "RPBE": -0.43}, {"member": "GaP", "note": "Its own record lists a doubt. On a finer k-mesh, r²SCAN+rVV10 gives -0.33 eV. The program warned of one of its states in HSE06-D3(BJ).", "r²SCAN+rVV10": -0.39, "HSE06-D3(BJ)": -0.4, "rev-vdW-DF2": -0.35, "RPBE": -0.4}, {"member": "GaSb", "note": "Its own record lists a doubt. On a finer k-mesh, r²SCAN+rVV10 gives -0.29 eV.", "r²SCAN+rVV10": -0.4, "HSE06-D3(BJ)": -0.48, "rev-vdW-DF2": -0.24, "RPBE": -0.26}, {"member": "InAs", "note": "Its own record lists a doubt. On a finer k-mesh, r²SCAN+rVV10 gives -0.1 eV. The program warned of one of its states in HSE06-D3(BJ).", "r²SCAN+rVV10": -0.24, "HSE06-D3(BJ)": -0.28, "rev-vdW-DF2": -0.04, "RPBE": -0.07}, {"member": "InP", "note": "Its own record lists a doubt. On a finer k-mesh, r²SCAN+rVV10 gives -0.32 eV. The program warned of one of its states in HSE06-D3(BJ).", "r²SCAN+rVV10": -0.5, "HSE06-D3(BJ)": -0.54, "rev-vdW-DF2": -0.31, "RPBE": -0.39}, {"member": "InSb", "note": "On a finer k-mesh, r²SCAN+rVV10 gives -0.13 eV. The program warned of one of its states in HSE06-D3(BJ).", "r²SCAN+rVV10": -0.24, "HSE06-D3(BJ)": -0.28, "rev-vdW-DF2": -0.12, "RPBE": -0.16}], "agreement": {"margin": 0.03, "all methods but RPBE": {"on_each_member's_sign": {"agree": 7, "disagree": 0}, "on_each_pair's_order": {"agree": 14, "disagree": 4, "too_close_to_tell": 3}}, "all methods": {"on_each_member's_sign": {"agree": 7, "disagree": 0}, "on_each_pair's_order": {"agree": 13, "disagree": 4, "too_close_to_tell": 4}}, "HSE06-D3(BJ) against r²SCAN+rVV10": {"on_each_member's_sign": {"agree": 7, "disagree": 0}, "on_each_pair's_order": {"agree": 18, "disagree": 0, "too_close_to_tell": 3}, "mean_difference": -0.0229, "mean_absolute_difference_as_percent_of_the_mean_size": 12.3, "mean_absolute_difference_in_changes_between_members_as_percent_of_their_mean_size": 35.3}, "rev-vdW-DF2 against r²SCAN+rVV10": {"on_each_member's_sign": {"agree": 7, "disagree": 0}, "on_each_pair's_order": {"agree": 15, "disagree": 3, "too_close_to_tell": 3}, "mean_difference": 0.123, "mean_absolute_difference_as_percent_of_the_mean_size": 35.4, "mean_absolute_difference_in_changes_between_members_as_percent_of_their_mean_size": 53.3}, "RPBE against r²SCAN+rVV10": {"on_each_member's_sign": {"agree": 7, "disagree": 0}, "on_each_pair's_order": {"agree": 15, "disagree": 1, "too_close_to_tell": 5}, "mean_difference": 0.0914, "mean_absolute_difference_as_percent_of_the_mean_size": 27.2, "mean_absolute_difference_in_changes_between_members_as_percent_of_their_mean_size": 53.3}}}]}